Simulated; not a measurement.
{"formula": "BiSeI", "space_group": "Pnma", "property": "the gap's shift by zero-point motion and by warming, and its slope", "method": {"name": "the gap with temperature, starting from the crystal as relaxed in r²SCAN+rVV10", "program": "VASP 6.6.1; our DFT code; the learned potential PET-OMAD", "settings": {"functional": "r2SCAN"}, "run_in": "r²SCAN", "in_general": "Second-order perturbation theory (Allen, Heine and Cardona, non-adiabatic) shifts the ground state's band edges by PBEsol's or r²SCAN's harmonic phonons, corrected for long polar waves. Thermal expansion comes from a learned potential, which relaxes the crystal itself, and its effect from the ground state's method. Anharmonicity, spin–orbit coupling and excitons are omitted. PBE's zero-point shifts mostly lie within 25% of measured ones (Miglio and others, 2020), and slopes are usually too gentle. A run that names no functional takes r²SCAN where the tool allows that for the crystal, and otherwise PBEsol. In our tests on 15 crystals, r²SCAN's zero-point shifts were 40% over measured ones at the median. PBEsol's shifts are ABINIT's or Quantum ESPRESSO 7.5's, with our own pseudopotentials. r²SCAN's are VASP's, from displaced supercells. Our scripts join the sums and work out α, the expansion, supercells' force constants and, outside ABINIT, the longest waves."}, "caution": "Some of these results are doubtful; see the notes after them.", "values": {"zero-point_shift_of_the_gap_with_r²SCAN's_phonons_in_meV": null, "shift_of_the_gap_at_300_K_from_the_static_crystal's_with_r²SCAN's_phonons_in_meV": null, "change_of_the_gap_with_temperature_near_300_K_with_r²SCAN's_phonons_in_meV/K": null, "change_of_the_gap_with_temperature_near_300_K_at_a_fixed_lattice_with_r²SCAN's_phonons_in_meV/K": null, "zero-point_shift_of_the_gap_at_a_fixed_lattice_with_r²SCAN's_phonons_in_meV": null, "shift_of_the_gap_at_300_K_at_a_fixed_lattice_with_r²SCAN's_phonons_in_meV": null, "band_gap_at_300_K_with_r²SCAN's_phonons_in_eV": null, "Fröhlich_coupling_α_of_the_more_strongly_coupled_carrier_with_r²SCAN's_phonons": null}, "structure": {"cell": {"a": 8.795, "b": 4.226, "c": 10.663}, "sites": [["Bi", "4c", 0.1256, 0.25, 0.1285], ["Se", "4c", 0.3313, 0.25, 0.4511], ["I", "4c", 0.0152, 0.25, 0.6735]], "relaxed_in": "r²SCAN+rVV10", "starting_structure": "a measured one from the Crystallography Open Database"}, "notes_on_the_results": {"notes": ["The gap with temperature, by the non-adiabatic theory of Allen, Heine and Cardona in VASP, with r²SCAN's electrons and harmonic phonons in the ground state's own cell: not settled. In r²SCAN a phonon branch is imaginary or nearly so between the wave vectors that were calculated. Either the crystal is close to a distortion or the interpolation fails, and harmonic averages can't be trusted. What was calculated follows, but may be far off, and counts as no value. Between the ground state's band edges this calculation has a gap of 1.83 eV.", "At a fixed lattice, zero-point motion moves the valence edge (at a point near k = (0.01, 0, 0.42)) by +45 meV and the conduction edge (at a point near k = (0.3, 0.01, 0.38)) by −37, and so the gap by −82. At 300 K these are +140, −96 and −236 meV.", "For comparison, the long-range field of polar phonons alone would bind a hole by 32 meV (α = 2.5, with ⟨√m⟩² = 1.1 electron masses), and an electron by 18 meV (α = 1.4, with ⟨√m⟩² = 0.34 electron masses). That is Fröhlich's αħω, with ε∞ = 9.2, ε₀ = 35.3 and a mean polar phonon of 13 meV. The Born charges and ε∞ are by perturbation theory in our DFT code, with r²SCAN.", "The phonons' mean energy is 12 meV. The atoms' root mean square displacements along one axis at 0 and 300 K are, in pm: Se 4.5 and 13.2; I 4.7 and 14.8; Bi 4.0 and 14.3.", "The thermal expansion is left out, since in the learned potential PET-OMAD, which relaxes the structure in place of DFT, some modes change so steeply with strain that the approximation fails by 300 K, as it does near a soft mode or in a very anharmonic crystal. Taken at face value it gives a mean linear coefficient of 15.3 × 10⁻⁶/K.", "Without the expansion there are no totals. At a fixed lattice, the gap changes by −0.638 meV/K near 300 K. None of these shifts is settled.", "The phonons were calculated in one supercell, of 96 atoms and with one wave vector for its electrons, and interpolated to a mesh of 8×18×10, with a correction for longer polar waves. Halving that mesh moves the shifts at 0 and 300 K by 22 and 3 meV, and the slope by 0.10 meV/K, so they are rough. The sum's broadening, of 20 meV, makes the polar phonons' part of the slope a tenth or two too steep. The conduction edge's shift was taken 0.04 Å⁻¹ from it, at the nearest point that the sums' meshes hold, which makes it less sure. Some phonons come out imaginary or next to zero from the interpolation, and the imaginary ones are left out. Spin–orbit coupling is left out, which with I and Bi can change an edge and its shift.", "A second run, in a wider supercell, could outlast the 20 hours that a run is given here."]}, "run_times": {"this_calculation": ["Our DFT code, r²SCAN single point (12 atoms, 40 k-points): 14 s on 4 vCPUs (AMD EPYC).", "Our DFT code, r²SCAN DFPT permittivity and Born charges with their ground state (12 atoms, 40 k-points, further k-points of its own for the field's response): 65 s on 16 vCPUs (AMD EPYC).", "The learned potential PET-OMAD, relaxation, and quasi-harmonic phonons in supercells (12-atom unit cell): 68 s on 4 vCPUs (AMD EPYC).", "Our DFT code, r²SCAN+rVV10 single point with band energies, 2 runs (12 atoms, 36 k-points, bands at 1 k-point): 8 to 9 s each on 4 vCPUs (AMD EPYC)."]}}